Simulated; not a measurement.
{"series": "Competing phases: rutile TiO₂ with n times 1 Al for Ti and 1 Cl for O, in the lowest arrangement found, stress-free", "what_changes": "the share", "about": "These values are gathered from the members' own records, and the series may have further members that aren't given here. A pair of members is compared in the methods that have both. The methods disagree on it if two put it in opposite orders, each by more than any stated margin, and it's otherwise too close to tell if one is within that margin. Signs are counted likewise. A percentage is null where the mean size is within the margin. Agreement between methods doesn't show that they're right.", "quantities": [{"quantity": "the anatase phase's energy over the rutile one's, in meV per formula unit", "methods_and_checks": [{"for": ["n = 0"], "about": "DFT in VASP at 0 K, in small ordered cells, from structures that the learned potential PET-MAD proposed. Each functional has its own relaxations, but for HSE06, which is on the r²SCAN+rVV10 structures. Of the checks against measurements that bear on such cells, r²SCAN+rVV10 passed none and missed 1, as the members' records say. Every method here puts undoped anatase, brookite and α-PbO₂-type TiO₂ below rutile, though all three are measured to lie above it."}, {"for": ["n = 1 in 16 formula units, Ti₁₅AlO₃₁Cl", "n = 1 in 8 formula units, Ti₇AlO₁₅Cl", "n = 2 in 8 formula units, Ti₆Al₂O₁₄Cl₂"], "about": "DFT in VASP at 0 K, in small ordered cells, from structures that the learned potential PET-MAD proposed. Each functional has its own relaxations, but for HSE06, which is on the r²SCAN+rVV10 structures. Of the checks against measurements that bear on such cells, r²SCAN+rVV10 passed none and missed 1, as the members' records say. A doped cell is one arrangement in one shape of cell, either of which can decide the sign of a change. Every method here puts undoped anatase, brookite and α-PbO₂-type TiO₂ below rutile, though all three are measured to lie above it."}], "members": [{"member": "n = 0", "r²SCAN+rVV10": -4.3, "PBEsol": -62.8, "LDA": -34.6, "HSE06": -91.3}, {"member": "n = 1 in 16 formula units, Ti₁₅AlO₃₁Cl", "r²SCAN+rVV10": 29.6, "PBEsol": -22.8, "LDA": 2.2, "HSE06": -50.1}, {"member": "n = 1 in 8 formula units, Ti₇AlO₁₅Cl", "note": "The rutile cell ends in another form in PBEsol than in r²SCAN+rVV10 and the LDA, so their values are for different structures, in which some distances differ by about 1.1 Å or more, even at one volume. HSE06's energy for the rutile cell isn't for the form that r²SCAN+rVV10 kept, but for another of that functional's relaxed forms, which HSE06 puts 5 meV per formula unit lower.", "r²SCAN+rVV10": 56.2, "PBEsol": 5.3, "LDA": 31.1, "HSE06": -12.3}, {"member": "n = 2 in 8 formula units, Ti₆Al₂O₁₄Cl₂", "note": "The anatase cell ends in another form in PBEsol than in r²SCAN+rVV10 and the LDA, so their values are for different structures, in which some distances differ by about 0.9 Å or more, even at one volume.", "r²SCAN+rVV10": 22.7, "PBEsol": -18.4, "LDA": 22.1, "HSE06": -76.2}], "agreement": {"margin": 1.5, "all methods": {"on_each_member's_sign": {"agree": 1, "disagree": 3}, "on_each_pair's_order": {"agree": 5, "disagree": 1}}, "PBEsol against r²SCAN+rVV10": {"on_each_member's_sign": {"agree": 2, "disagree": 2}, "on_each_pair's_order": {"agree": 5, "disagree": 1}, "mean_difference": -50.7, "mean_absolute_difference_as_percent_of_the_mean_size": 179.9, "mean_absolute_difference_in_changes_between_members_as_percent_of_their_mean_size": 28.5}, "LDA against r²SCAN+rVV10": {"on_each_member's_sign": {"agree": 4, "disagree": 0}, "on_each_pair's_order": {"agree": 5, "disagree": 1}, "mean_difference": -20.9, "mean_absolute_difference_as_percent_of_the_mean_size": 73.9, "mean_absolute_difference_in_changes_between_members_as_percent_of_their_mean_size": 48.5}, "HSE06 against r²SCAN+rVV10": {"on_each_member's_sign": {"agree": 1, "disagree": 3}, "on_each_pair's_order": {"agree": 6, "disagree": 0}, "mean_difference": -83.5, "mean_absolute_difference_as_percent_of_the_mean_size": 296.2, "mean_absolute_difference_in_changes_between_members_as_percent_of_their_mean_size": 52.3}}}, {"quantity": "the brookite phase's energy over the rutile one's, in meV per formula unit", "methods_and_checks": [{"for": ["n = 0"], "about": "DFT in VASP at 0 K, in small ordered cells, from structures that the learned potential PET-MAD proposed. Each functional has its own relaxations, but for HSE06, which is on the r²SCAN+rVV10 structures. Of the checks against measurements that bear on such cells, r²SCAN+rVV10 passed none and missed 1, as the members' records say. Every method here puts undoped anatase, brookite and α-PbO₂-type TiO₂ below rutile, though all three are measured to lie above it."}, {"for": ["n = 1 in 16 formula units, Ti₁₅AlO₃₁Cl", "n = 1 in 8 formula units, Ti₇AlO₁₅Cl", "n = 2 in 8 formula units, Ti₆Al₂O₁₄Cl₂"], "about": "DFT in VASP at 0 K, in small ordered cells, from structures that the learned potential PET-MAD proposed. Each functional has its own relaxations, but for HSE06, which is on the r²SCAN+rVV10 structures. Of the checks against measurements that bear on such cells, r²SCAN+rVV10 passed none and missed 1, as the members' records say. A doped cell is one arrangement in one shape of cell, either of which can decide the sign of a change. Every method here puts undoped anatase, brookite and α-PbO₂-type TiO₂ below rutile, though all three are measured to lie above it."}], "members": [{"member": "n = 0", "r²SCAN+rVV10": -15.7, "PBEsol": -41.3, "LDA": -31.4, "HSE06": -40.8}, {"member": "n = 1 in 16 formula units, Ti₁₅AlO₃₁Cl", "r²SCAN+rVV10": -6.3, "PBEsol": -27.2, "LDA": -20.3, "HSE06": -28.6}, {"member": "n = 1 in 8 formula units, Ti₇AlO₁₅Cl", "note": "The rutile cell ends in another form in PBEsol than in r²SCAN+rVV10 and the LDA, so their values are for different structures, in which some distances differ by about 1.1 Å or more, even at one volume. HSE06's energy for the rutile cell isn't for the form that r²SCAN+rVV10 kept, but for another of that functional's relaxed forms, which HSE06 puts 5 meV per formula unit lower.", "r²SCAN+rVV10": -18.2, "PBEsol": -37.0, "LDA": -28.9, "HSE06": -35.2}, {"member": "n = 2 in 8 formula units, Ti₆Al₂O₁₄Cl₂", "r²SCAN+rVV10": -49.4, "PBEsol": -51.0, "LDA": -61.1, "HSE06": -56.1}], "agreement": {"margin": 1.5, "all methods": {"on_each_member's_sign": {"agree": 4, "disagree": 0}, "on_each_pair's_order": {"agree": 5, "disagree": 1}}, "PBEsol against r²SCAN+rVV10": {"on_each_member's_sign": {"agree": 4, "disagree": 0}, "on_each_pair's_order": {"agree": 5, "disagree": 1}, "mean_difference": -16.7, "mean_absolute_difference_as_percent_of_the_mean_size": 74.7, "mean_absolute_difference_in_changes_between_members_as_percent_of_their_mean_size": 56.2}, "LDA against r²SCAN+rVV10": {"on_each_member's_sign": {"agree": 4, "disagree": 0}, "on_each_pair's_order": {"agree": 5, "disagree": 1}, "mean_difference": -13.0, "mean_absolute_difference_as_percent_of_the_mean_size": 58.1, "mean_absolute_difference_in_changes_between_members_as_percent_of_their_mean_size": 13.1}, "HSE06 against r²SCAN+rVV10": {"on_each_member's_sign": {"agree": 4, "disagree": 0}, "on_each_pair's_order": {"agree": 5, "disagree": 1}, "mean_difference": -17.8, "mean_absolute_difference_as_percent_of_the_mean_size": 79.4, "mean_absolute_difference_in_changes_between_members_as_percent_of_their_mean_size": 45.9}}}, {"quantity": "the α-PbO₂-type phase's energy over the rutile one's, in meV per formula unit", "methods_and_checks": [{"for": ["n = 0"], "about": "DFT in VASP at 0 K, in small ordered cells, from structures that the learned potential PET-MAD proposed. Each functional has its own relaxations, but for HSE06, which is on the r²SCAN+rVV10 structures. Of the checks against measurements that bear on such cells, r²SCAN+rVV10 passed none and missed 1, as the members' records say. Every method here puts undoped anatase, brookite and α-PbO₂-type TiO₂ below rutile, though all three are measured to lie above it."}, {"for": ["n = 1 in 16 formula units, Ti₁₅AlO₃₁Cl", "n = 1 in 8 formula units, Ti₇AlO₁₅Cl", "n = 2 in 8 formula units, Ti₆Al₂O₁₄Cl₂"], "about": "DFT in VASP at 0 K, in small ordered cells, from structures that the learned potential PET-MAD proposed. Each functional has its own relaxations, but for HSE06, which is on the r²SCAN+rVV10 structures. Of the checks against measurements that bear on such cells, r²SCAN+rVV10 passed none and missed 1, as the members' records say. A doped cell is one arrangement in one shape of cell, either of which can decide the sign of a change. Every method here puts undoped anatase, brookite and α-PbO₂-type TiO₂ below rutile, though all three are measured to lie above it."}], "members": [{"member": "n = 0", "r²SCAN+rVV10": -26.6, "PBEsol": -22.4, "LDA": -28.5, "HSE06": -6.2}, {"member": "n = 1 in 16 formula units, Ti₁₅AlO₃₁Cl", "r²SCAN+rVV10": -2.4, "PBEsol": 2.6, "LDA": -5.4, "HSE06": 17.0}, {"member": "n = 1 in 8 formula units, Ti₇AlO₁₅Cl", "note": "The rutile cell ends in another form in PBEsol than in r²SCAN+rVV10 and the LDA, so their values are for different structures, in which some distances differ by about 1.1 Å or more, even at one volume. HSE06's energy for the rutile cell isn't for the form that r²SCAN+rVV10 kept, but for another of that functional's relaxed forms, which HSE06 puts 5 meV per formula unit lower.", "r²SCAN+rVV10": -4.9, "PBEsol": -1.8, "LDA": -8.2, "HSE06": 17.9}, {"member": "n = 2 in 8 formula units, Ti₆Al₂O₁₄Cl₂", "note": "The α-PbO₂-type cell ends in another form in PBEsol than in r²SCAN+rVV10 and the LDA, so their values are for different structures, in which some distances differ by about 1.8 Å or more, even at one volume. The α-PbO₂-type cell is partly rebuilt, since in r²SCAN+rVV10 and the LDA its framework has 2 bonds that the ideal phase lacks. The α-PbO₂-type cell is partly rebuilt, since in PBEsol its framework has 6 bonds that the ideal phase lacks. HSE06's energy for the α-PbO₂-type cell isn't for the form that r²SCAN+rVV10 kept, but for another of that functional's relaxed forms, which HSE06 puts 84 meV per formula unit lower. ", "r²SCAN+rVV10": -1.2, "PBEsol": -5.3, "LDA": -34.5, "HSE06": -41.1}], "agreement": {"margin": 1.5, "all methods": {"on_each_member's_sign": {"agree": 1, "disagree": 2, "too_close_to_tell": 1}, "on_each_pair's_order": {"agree": 2, "disagree": 2, "too_close_to_tell": 2}}, "PBEsol against r²SCAN+rVV10": {"on_each_member's_sign": {"agree": 2, "disagree": 1, "too_close_to_tell": 1}, "on_each_pair's_order": {"agree": 4, "disagree": 1, "too_close_to_tell": 1}, "mean_difference": 2.05, "mean_absolute_difference_as_percent_of_the_mean_size": 46.7, "mean_absolute_difference_in_changes_between_members_as_percent_of_their_mean_size": 36.1}, "LDA against r²SCAN+rVV10": {"on_each_member's_sign": {"agree": 3, "disagree": 0, "too_close_to_tell": 1}, "on_each_pair's_order": {"agree": 3, "disagree": 2, "too_close_to_tell": 1}, "mean_difference": -10.4, "mean_absolute_difference_as_percent_of_the_mean_size": 118.2, "mean_absolute_difference_in_changes_between_members_as_percent_of_their_mean_size": 120.1}, "HSE06 against r²SCAN+rVV10": {"on_each_member's_sign": {"agree": 1, "disagree": 2, "too_close_to_tell": 1}, "on_each_pair's_order": {"agree": 2, "disagree": 2, "too_close_to_tell": 2}, "mean_difference": 5.67, "mean_absolute_difference_as_percent_of_the_mean_size": 292.0, "mean_absolute_difference_in_changes_between_members_as_percent_of_their_mean_size": 240.3}}}]}